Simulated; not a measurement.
{"property": "binding energies and charge levels of a defect pair", "host": "zinc-blende AlAs", "formula": "AlAs", "space_group": "F-43m", "defect": "Si on a site of Al next to Si on a site of Al", "symbol": "Si_Al–Si_Al", "method": "The defects' values and the gaps are calculated by DFT, and not measured. The main ones are the hybrid HSE06's, with r²SCAN's beside them where those were obtained. The program is the DFT code (and for some runs version 0.2.0), a plane-wave PAW code, at 420 eV, with one mean-value k-point in each supercell. In every functional the cell is held at r²SCAN's lattice, and the host's sites and the distances between them are r²SCAN's. At each charge r²SCAN relaxed many starts in the small cell (sites, bonds made or broken, spins and random moves), and the best of those in the main cell. HSE06 then relaxed the best few at the charges that might be stable, with further starts where a carrier might settle on one atom. In the main cell the lowest states' energies add r²SCAN's change from that k-point to a 2×2×2 mesh. Charged cells have Kumagai and Oba's correction (Phys. Rev. B 89, 195205), by our own code, with the static permittivity. Band edges are the perfect crystal's in the same functional, a hybrid's from a coarse mesh plus r²SCAN's change to a fine one, and they aren't shifted to the measured gap. As a check of the size, r²SCAN's lowest structures were relaxed again in the large cell. There is no spin–orbit coupling, dispersion term or vibrational energy. Each run's spin is collinear and fixed. Open shells with no net spin were tried only on dangling bonds in a covalent crystal, or where some moments had turned over by themselves. Holes on separate anions were mostly tried only with parallel spins, so their net spin is undecided.", "known_error": "Against 60 measured levels of pairs, most of them in Si and none a deep one in an oxide, this method's HSE06 missed by 0.09 eV on average and by at most 0.42, so close levels or spins may be in the wrong order, and 14 of the 60 came out metastable or at or beyond a band's edge. Against 18 measured binding energies HSE06 missed by 0.21 eV on average and by at most 0.74, nearly always binding too strongly. Other functionals' values weren't checked against measurements. Levels in wide-gap oxides and nitrides are probably less sure, since they move with the share of exact exchange. The large cell moved about 95% of r²SCAN's levels and bindings by 0.09 eV or less, though it tends to move a layered host's further. Searching 61 defects again, with three times the random moves, found a lower state in HSE06 for 5 of them, by 0.2 to 0.5 eV, and at 7 of 183 stable charges.", "definitions": "The two parts are nearest neighbours of their kinds of site, and an interstitial lies beside its partner or on an atom beside it. A binding energy is the separate parts' energy less the pair's, so it's positive where they attract. At a fixed charge the parts share it in the cheapest way that their counted states allow, which may leave a hole (h⁺) or an electron (e⁻) to the crystal. At a given Fermi level each has its own stable charge, and electrons come and go at that level. A neutral defect is the lowest of its neutral state and its charged ones with their carriers given to the crystal, at the band's edge or self-trapped. Each charge has the lowest sites, shape and spin that were found for it, so a level may join states on unlike sites. Levels are thermodynamic. Stable charges, structures and unlabelled values are HSE06's. A level at or just beyond an edge is of a localised state, and may lie inside the real gap, above all where HSE06's is too narrow. Another functional's values are for the same charges, from its own valence band, and may lie outside its own gap. They're left out where no such state was obtained in it, or its lowest isn't counted. A state isn't counted if a carrier has over 30% of its weight spread on the far half of the atoms, so shallow, hydrogen-like levels are missing, and such a donor or acceptor shows as charged across the gap. Nor is one in which the host breaks down at an extreme charge, by joining its anions with more holes than the parts bring or by further atoms leaving their sites, though most that have a milder charge's shape do count, as do most pairs with v_O at +2. Such states weren't searched in full. A state's energy is its cell's less the perfect cell's, with its electrons exchanged at the valence band's top and no reservoir for its atoms. Its nearest atoms are in Å from its middle. An atom's moment is the spin in its share of the cell, which can be a neighbour's dangling bond's. A small v is a vacancy.", "notes_with_values_in_HSE06_unless_they_name_another_method": [], "band_gap_eV": {"HSE06": 2.09, "r2SCAN": 1.82}, "binding_energies": {"at_fixed_charge": [{"reaction": "Si_Al(+1) + Si_Al(+1) → Si_Al–Si_Al(+2)", "binding_eV": {"HSE06": -0.35, "r2SCAN": -0.35, "r2SCAN_in_the_large_cell": -0.35}}, {"reaction": "Si_Al(+1) + Si_Al(+1) + 2 e⁻ → Si_Al–Si_Al(0)", "binding_eV": {"HSE06": 0.44}}], "by_fermi_level_in_HSE06": [{"fermi_level": "the valence band's top", "reaction": "Si_Al(+1) + Si_Al(+1) → Si_Al–Si_Al(+2)", "binding_eV": {"HSE06": -0.35}}, {"fermi_level": "mid-gap", "reaction": "Si_Al(+1) + Si_Al(+1) → Si_Al–Si_Al(+2)", "binding_eV": {"HSE06": -0.35}}, {"fermi_level": "the conduction band's bottom", "reaction": "Si_Al(+1) + Si_Al(+1) + 2 e⁻ → Si_Al–Si_Al(0)", "binding_eV": {"HSE06": 0.44}}], "between_neutral_defects_in_HSE06": {"binding_eV": {"HSE06": 0.44}, "with_their_carriers_in_the_crystal": ["Si_Al(+1)"]}, "further_apart_in_r2SCAN": {"charge": 2, "about": "Some pairings beyond nearest neighbours, on the nearest pair's kinds of site, each relaxed once at its spin, with no search. A negative energy means that it's bound more strongly.", "pairings": [{"sites_apart_Å": 5.68, "energy_above_the_nearest_pair_eV": {"r2SCAN": -0.11}}]}}, "stable_charges_in_HSE06": [2, 0], "charge_transition_levels": [{"transition": "(+2/0)", "above_valence_band_eV": {"HSE06": 1.69, "r2SCAN": 1.48, "r2SCAN_in_the_large_cell": 1.48}, "below_conduction_band_in_HSE06_eV": 0.4}], "levels_of_metastable_charges_between": [{"transition": "(+2/+1)", "above_valence_band_eV": {"HSE06": 1.74, "r2SCAN": 1.47, "r2SCAN_in_the_large_cell": 1.45}, "below_conduction_band_in_HSE06_eV": 0.35}, {"transition": "(+1/0)", "above_valence_band_eV": {"HSE06": 1.65, "r2SCAN": 1.48, "r2SCAN_in_the_large_cell": 1.5}, "below_conduction_band_in_HSE06_eV": 0.45}], "parts_alone": {"Si_Al": {"stable_charges_in_HSE06": [1], "charge_transition_levels": [], "levels_at_or_just_beyond_an_edge_in_HSE06": [{"transition": "(+1/-1)", "above_valence_band_eV": {"HSE06": 2.14, "r2SCAN": 1.92, "r2SCAN_in_the_large_cell": 1.92}, "below_conduction_band_in_HSE06_eV": -0.05}]}}, "states": [{"method": "HSE06, with r²SCAN's change to the finer mesh in its energy", "charge": 2, "stable_for_fermi_levels_eV": [0.0, 1.69], "net_spin_μB": 0, "structure": "One Si lies on a 4-fold site of Al, with 4 As at 2.38 to 2.43 Å. One Si lies on a 4-fold site of Al, with 4 As at 2.38 to 2.43 Å. Those two atoms are 3.99 Å apart.", "energy_eV": {"HSE06": -196.072}, "of_which_Kumagai_Oba_correction_eV": 0.459, "nearest_atoms": ["Si 0.00 -1.41 -1.41", "Si 0.00 1.41 1.41", "As -1.35 -2.81 -0.04", "As -1.35 0.04 2.81", "As -1.35 -0.04 -2.81", "As -1.35 2.81 0.04", "As 1.41 -2.78 -2.78", "As 1.41 2.78 2.78", "As 1.39 0.00 0.00"]}, {"method": "HSE06, with r²SCAN's change to the finer mesh in its energy", "charge": 1, "stable_for_fermi_levels_eV": null, "net_spin_μB": 1, "structure": "One Si lies on a 4-fold site of Al, with 4 As at 2.40 to 2.42 Å. One Si lies on a 4-fold site of Al, with 4 As at 2.40 to 2.42 Å. Those two atoms are 4.17 Å apart. Its largest moments, in μB, are 0.16 on Si, 0.16 on Si and 0.11 on As.", "energy_eV": {"HSE06": -194.331}, "of_which_Kumagai_Oba_correction_eV": 0.123}, {"method": "HSE06, with r²SCAN's change to the finer mesh in its energy", "charge": 0, "stable_for_fermi_levels_eV": [1.69, 2.09], "net_spin_μB": 0, "structure": "One Si lies between the sites, with 3 As at 2.40 Å and 3 Al at 2.94 to 2.96 Å. One Si lies on a 4-fold site of Al, with 4 As at 2.34 to 2.41 Å. A 4-fold site of Al is empty, 1.41 Å from the Si and 3.99 Å from the Si. Those two atoms are 5.23 Å apart.", "energy_eV": {"HSE06": -192.686}, "of_which_Kumagai_Oba_correction_eV": 0, "nearest_atoms": ["Si -0.56 -1.49 -1.49", "Si 0.32 2.16 2.15", "As 1.48 0.72 0.71", "As 1.63 3.58 3.58", "As -1.16 0.76 -2.09", "As -1.17 -2.09 0.76", "As 1.68 -2.09 -2.09", "As -1.11 0.82 3.55", "As -1.12 3.55 0.82", "Al 0.20 -3.49 -3.49", "Al -2.58 -0.71 -3.49", "Al -2.59 -3.50 -0.70"], "next_state_found": {"method": "HSE06, with r²SCAN's change to the finer mesh in its energy", "higher_by_eV": {"HSE06": 0.17}, "net_spin_μB": 0, "structure": "One Si lies between the sites, with 3 As at 2.38 to 2.41 Å, 2 Al at 2.88 to 2.90 Å and 1 Si at 3.04 Å. One Si lies on a 4-fold site of Al, with 4 As at 2.39 to 2.41 Å and 1 Si at 3.04 Å. A 4-fold site of Al is empty, 1.39 Å from the Si and 4.02 Å from the Si. Those two atoms are 3.04 Å apart."}}, {"method": "HSE06, with r²SCAN's change to the finer mesh in its energy", "charge": -1, "stable_for_fermi_levels_eV": null, "net_spin_μB": 1, "structure": "One Si lies between the sites, with 3 As at 2.37 to 2.39 Å and 1 Si at 2.51 Å. One Si lies 0.50 Å from a 4-fold site of Al, with 4 As at 2.43 to 2.72 Å and 1 Si at 2.51 Å. A 4-fold site of Al is empty, 1.27 Å from the Si and 3.59 Å from the Si. Those two atoms are 2.51 Å apart. Its largest moments, in μB, are 0.15 on Si, 0.15 on As and 0.10 on As.", "energy_eV": {"HSE06": -190.099}, "of_which_Kumagai_Oba_correction_eV": 0.093}, {"method": "HSE06, with r²SCAN's change to the finer mesh in its energy", "charge": -2, "stable_for_fermi_levels_eV": null, "net_spin_μB": 0, "structure": "One Si lies between the sites, with 3 As at 2.34 to 2.44 Å and 1 Si at 2.46 Å. One Si lies 0.43 Å from a 4-fold site of Al, with 3 As at 2.45 to 2.73 Å and 1 Si at 2.46 Å. One As lies between the sites, with 1 Si at 2.34 Å, 2 Al at 2.41 to 2.42 Å and 1 As at 3.00 Å. A 4-fold site of Al is empty, 1.28 Å from the Si, 3.60 Å from the Si and 2.06 Å from the As. A 4-fold site of As is empty, 2.10 Å from the Si, 2.20 Å from the Si and 1.14 Å from the As. The two empty sites are 2.46 Å apart.", "energy_eV": {"HSE06": -187.769}, "of_which_Kumagai_Oba_correction_eV": 0.411}], "search": {"charges_tried": [-2, -1, 0, 1, 2, 3, 4], "r2SCAN_relaxations_in_the_small_cell": 392, "r2SCAN_relaxations_in_the_main_cell": 28, "HSE06_relaxations": 16}, "host_crystal": {"lattice": "relaxed in r²SCAN", "primitive_cell_Å": ["2.8390 -2.8390 0.0000", "-2.8390 0.0000 -2.8389", "2.8390 2.8390 0.0000"], "atoms_Å": ["Al 0.0000 0.0000 0.0000", "As 1.4195 -1.4195 -1.4195"], "static_permittivity_in_r2SCAN_xx_yy_zz": [10.2, 10.2, 10.2], "supercells": {"small": {"atoms": 64, "nearest_image_Å": 11.4}, "main": {"atoms": 216, "nearest_image_Å": 17.0, "matrix": [[-3, -6, -3], [-3, 0, 3], [-3, 0, -3]], "k_point": [0.23, -0.23, -0.25]}, "large": {"atoms": 512, "nearest_image_Å": 22.7}}}, "run_times": ["search of many r²SCAN relaxations, four at a time, in the small cell, 9 runs (64 atoms): 780 to 2,681 s each on 16 vCPUs (AMD EPYC).", "r²SCAN relaxation, in the main cell, 30 runs: 5 to 13 s each on one H100.", "HSE06 band edges, in the primitive cell (2 atoms): 7 s on 32 vCPUs (AMD EPYC).", "r²SCAN band edges, in the primitive cell, 2 runs (2 atoms): 5 to 24 s each on 32 vCPUs (AMD EPYC).", "HSE06 relaxation, in the main cell, 17 runs: 11 to 42 s each on one H100.", "r²SCAN single point, in the main cell on 2×2×2 k-points, 24 runs: 8 to 17 s each on one H100.", "r²SCAN single point, in the main cell, 11 runs: 4 to 7 s each on one H100.", "r²SCAN relaxation, in the large cell, 4 runs: 11 to 26 s each on one H100."]}